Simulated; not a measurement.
{"property": "adsorption energy", "adsorbate": "HNEtMe", "adsorbate_name": "ethylmethylamine", "adsorbate_formula": "C3H9N", "surface": "bare Rh(111)", "series": ["Adsorption of the secondary amines on bare Rh(111), changing the alkyl groups", "Adsorption of HNEtMe on the close-packed faces of bare metals, changing the metal"], "definition": "The energy of the slab with one adsorbate, less those of the relaxed clean slab and the free adsorbate, so that a negative one means binding. It has no zero-point, thermal or spin–orbit term.", "method": "Plane-wave PAW DFT, with a dipole correction and Gaussian smearing of 0.2 eV, extrapolated to none. r²SCAN+rVV10 relaxed the slabs at a cutoff of 570 eV with a shifted 2×2 mesh, and their energies are single points with a Γ-centred 3×3 mesh. rev-vdW-DF2 and vdW-DF2 each relaxed the lowest structure and its references again, with no search of its own (so a looser form may be lower in it) and with the slab scaled to its own lattice, at 510 eV (570 for vdW-DF2). The free adsorbate is in a box, at Γ with 0.01 eV of smearing, relaxed from a conformer that the learned potential OrbMol chose. The DFT code's cutoffs are the middle of a smooth edge, and its single points have its search for lower electronic states. The slab's runs have no spin, though r²SCAN+rVV10 would lower the clean one's free energy at this smearing by 0.10 eV by making it magnetic, which is probably an artefact.", "slab": "The slab was cut from the bulk crystal, with 4 atomic layers. The lowest 2 are held at the bulk's places. Its cell has 64 Rh, and one adsorbate on one side, which is 1.01 per nm².", "search": "The learned potential PET-MAD with D3 and another learned potential proposed poses from 240 starts and 48 further moves. DFT took a few steps in 6 trials, and went on to relax 4. The search was for the whole molecule, and didn't look for its reactions, whose products may lie much lower. Starts were put in contact, so a barrier may lie between the gas and a structure here.", "known_errors": "Against 16 measured energies of NH₃ and small organic molecules on Cu, Ag, Au and Pt, r²SCAN+rVV10 failed our check. It missed them by 0.22 eV on average (31% of their mean), always binding too strongly, and changes between like cases by 0.22 eV (42%). The other methods' errors in the energies were 11% in rev-vdW-DF2, 34% in vdW-DF2 and 55% in RPBE (4 cases). Against the RPA on its own structures, on Cu, Ru, Mo and TiN, r²SCAN+rVV10 bound molecules more strongly by 0.42 eV on average (44%, in 38 cases), and atoms and radicals by 0.45 eV (12%, in 17). rev-vdW-DF2 did so by 21% and 13%. In 70 random cases, two searches that were at least as thorough as this one differed by over 0.05 eV in five (by up to 1.2 eV, or about 50%), and in a sixth only one of them found a minimum with the molecule whole. So a lower structure is missed in a few per cent or more. In 25 cases, 1.3 to 2 times the area moved the energy by 0.02 eV on average (1%), and 0.19 at most. On ten metallic faces two more held layers moved CO's and O's energies by 0.06 eV on average (2%), and by 0.13 at most.", "adsorption_energy_eV": {"r²SCAN+rVV10": -1.65, "rev-vdW-DF2": -1.43, "vdW-DF2": -1.07}, "agreement": "The 3 functionals agree on the sign. They span 0.58 eV, or 35% of r²SCAN+rVV10's value.", "log10_of_the_desorption_rate_per_s": {"about": "Only an estimate, which takes the binding energy for the barrier. Its prefactor of 1e16 per second is assumed, and could be off by two or three powers of ten. Each 0.1 eV of error in the energy is about another, and r²SCAN+rVV10 mostly binds too strongly, so the true rate is probably higher, and may lie outside the range. A reaction may come first.", "150 °C": {"r²SCAN+rVV10": -4, "range_over_the_functionals": [-4, 3]}, "300 °C": {"r²SCAN+rVV10": 1, "range_over_the_functionals": [1, 7]}}, "in_r²SCAN+rVV10": {"geometry": {"about": "A bond here is a distance within 0.4 Å of the sum of two covalent radii, or 0.3 Å with H.", "binding": "Its N is bonded to 1 Rh of the surface.", "bonds_to_the_surface": {"adsorbate N (which had bonds to 2 C and 1 H) to surface Rh": {"ang": [2.16], "bond_index_ICOBI": [0.36]}}, "height_of_its_lowest_N_over_the_outermost_Rh_ang": 2.29, "its_most_changed_bonds_free_and_adsorbed_ang": {"C–N": [[1.455, 1.488], [1.452, 1.475]], "C–H": [[1.093, 1.103], [1.106, 1.098], [1.103, 1.097], [1.095, 1.098]]}, "angles_free_and_adsorbed_deg": {"at its bonded N": [[108.9, 109.5, 112.6], [106.5, 107.5, 112.0]]}, "largest_move_in_the_slab_but_for_H_ang": {"Rh": 0.14}, "shortest_distance_to_its_periodic_images_ang": 6.56}, "parts_of_the_energy_eV": {"straining_the_slab": 0.09, "straining_the_adsorbate": 0.11, "joining_the_two_in_those_shapes": -1.85}, "rVV10's_term_within_the_whole_eV": -0.49, "bader_charges_e": {"net_on_the_adsorbate's_atoms": 0.16, "at_its_closest_bonds_before_and_after": {"adsorbate N (which had bonds to 2 C and 1 H)": [-1.03, -1.0], "surface Rh": [-0.06, 0.12]}}, "dipole_of_the_free_adsorbate_debye": 0.9, "work_function_clean_and_covered_eV": [5.23, 3.98], "d_band_centre_of_the_clean_site_from_the_fermi_level_eV": {"Rh": -1.91}, "other_relaxed_structures": [{"binding": "Its N is bonded to 1 Rh of the surface.", "closest_bonds": ["adsorbate N (which had bonds to 2 C and 1 H) to surface Rh, 2.17 Å"], "energy_from_the_same_zero_eV": -1.61}, {"binding": "2 of its H are each bonded to 1 Rh of the surface.", "closest_bonds": ["adsorbate H (which had bonds to 1 C) to surface Rh, 1.96 Å", "adsorbate H (which had bonds to 1 C) to surface Rh, 2.01 Å"], "energy_from_the_same_zero_eV": -1.0}], "structure": {"about": "In Å, from the slab's nearest atom, with z along the outward normal.", "cell_ang": [[10.714, 0.0, 0.0], [-5.357, 9.279, 0.0], [0.0, 0.0, 27.0]], "adsorbate": ["C 1.29 1.75 3.08", "C 1.21 0.26 2.88", "N -0.01 -0.19 2.15", "C -1.25 0.25 2.82", "H 2.27 2.02 3.46", "H 0.53 2.13 3.77", "H 1.16 2.29 2.12", "H 2.07 -0.11 2.31", "H 1.22 -0.25 3.86", "H 0.00 -1.21 2.17", "H -1.40 1.32 2.64", "H -2.09 -0.29 2.39", "H -1.20 0.06 3.89"], "nearest_atoms_of_the_slab": ["Rh 0.00 0.00 0.00", "Rh 1.34 2.33 -0.15", "Rh 2.69 -0.01 -0.15", "Rh -2.70 -0.01 -0.15", "Rh 1.35 -2.34 -0.15", "Rh -1.35 -2.34 -0.15", "Rh -1.35 2.33 -0.15", "Rh 0.00 4.64 -0.15", "Rh 2.68 4.64 -0.14", "Rh 4.03 2.31 -0.15", "Rh -4.02 -2.33 -0.14", "Rh 4.02 -2.33 -0.14"]}}, "as_the_other_functionals_relaxed_it": {"rev-vdW-DF2": {"lattice_longer_by_percent": 0.6, "bond_from_its_N_to_Rh_ang": 2.18}, "vdW-DF2": {"lattice_longer_by_percent": 4.3, "bond_from_its_N_to_Rh_ang": 2.29}}, "orbital_levels_from_the_vacuum_eV": {"about": "An empty level within 1.2 eV of the vacuum is left out.", "r²SCAN+rVV10": {"free_adsorbate": {"highest_filled": -5.27}}}, "runs_below": "They are those on the slab with its adsorbate, and any that ran out of memory. The references' had like inputs, and are left out with their warnings. The first steps were stopped after six on purpose, which the DFT code can call a failure.", "run_times": ["relaxations with a learned potential, and not DFT (77 atoms): 24 s on one shared H100.", "search for poses with the learned potential PET-MAD-S 1.6.0 and D3 (77 atoms): 695 s on 16 vCPUs (Intel Xeon).", "r²SCAN+rVV10 first steps from several poses in the DFT code, 2 runs (77 atoms): 771 to 1,315 s each on 8 vCPUs (AMD EPYC, Intel Xeon).", "r²SCAN+rVV10 relaxation, 2 runs (77 atoms): 76 to 787 s each on 8 vCPUs (AMD EPYC, Intel Xeon).", "r²SCAN+rVV10 single point, 4 runs (77 atoms): 327 to 624 s each on 8 vCPUs (AMD EPYC).", "rev-vdW-DF2 relaxation (77 atoms): 143 s on 8 vCPUs (AMD EPYC).", "rev-vdW-DF2 single point (77 atoms): 200 s on 8 vCPUs (Intel Xeon).", "vdW-DF2 relaxation (77 atoms): 1,028 s on 8 vCPUs (Intel Xeon).", "vdW-DF2 single point (77 atoms): 129 s on 8 vCPUs (AMD EPYC)."]}